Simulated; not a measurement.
{"formula": "SrAg", "space_group": "Pnma", "property": "electric field gradients and quadrupole couplings", "method": {"name": "r²SCAN", "program": "dft", "known_error": "In our tests on 74 crystals, 83 quadrupole couplings of various elements lay typically 10% from the measured ones, and within 25% four times in five, though small ones can be far off."}, "notes": ["The gradients are for atoms at rest. Vzz is the tensor's principal value of largest size. A coupling is the size of eQVzz/h, for the isotope's tabulated quadrupole moment Q (Stone, IAEA, INDC(NDS)-0833, 2021). A site's number counts its element's sites in the structure's order."], "caution": "Some of these results are doubtful; see the notes after them.", "structure": {"cell": {"a": 41.674, "b": 4.764, "c": 6.367}, "sites": [["Sr", "4c", 0.0359, 0.25, 0.1307], ["Sr", "4c", 0.136, 0.25, 0.3683], ["Sr", "4c", 0.236, 0.25, 0.6154], ["Sr", "4c", 0.3361, 0.25, 0.3779], ["Sr", "4c", 0.4362, 0.25, 0.1308], ["Ag", "4c", 0.0068, 0.25, 0.6192], ["Ag", "4c", 0.1068, 0.25, 0.8803], ["Ag", "4c", 0.2069, 0.25, 0.1262], ["Ag", "4c", 0.3067, 0.25, 0.8657], ["Ag", "4c", 0.407, 0.25, 0.6198]], "relaxed_in": "r²SCAN", "starting_structure": "a measured one from the Crystallography Open Database"}, "values": {"sites": {"Sr1": {"Vzz_1e21_V_per_m2": 2.82, "asymmetry": 0.91, "Vzz_axis": "at 58° to its shortest bond (to Ag)", "isotope": "87Sr", "quadrupole_coupling_size_MHz": 20.8, "highest_NQR_line_MHz": 3.22}, "Sr2": {"Vzz_1e21_V_per_m2": 1.24, "asymmetry": 0.93, "Vzz_axis": "towards a neighbouring Ag", "isotope": "87Sr", "quadrupole_coupling_size_MHz": 9.18, "highest_NQR_line_MHz": 1.42}, "Sr3": {"Vzz_1e21_V_per_m2": 2.89, "asymmetry": 0.83, "Vzz_axis": "at 59° to its shortest bond (to Ag)", "isotope": "87Sr", "quadrupole_coupling_size_MHz": 21.3, "highest_NQR_line_MHz": 3.35}, "Sr4": {"Vzz_1e21_V_per_m2": 1.25, "asymmetry": 0.79, "Vzz_axis": "towards a neighbouring Ag", "isotope": "87Sr", "quadrupole_coupling_size_MHz": 9.25, "highest_NQR_line_MHz": 1.46}, "Sr5": {"Vzz_1e21_V_per_m2": 2.96, "asymmetry": 0.91, "Vzz_axis": "at 58° to its shortest bond (to Ag)", "isotope": "87Sr", "quadrupole_coupling_size_MHz": 21.8, "highest_NQR_line_MHz": 3.38}, "Ag1": {"Vzz_1e21_V_per_m2": 4.9, "asymmetry": 0.87}, "Ag2": {"Vzz_1e21_V_per_m2": 5.27, "asymmetry": 0.74}, "Ag3": {"Vzz_1e21_V_per_m2": 4.83, "asymmetry": 0.83}, "Ag4": {"Vzz_1e21_V_per_m2": 5.08, "asymmetry": 0.76}, "Ag5": {"Vzz_1e21_V_per_m2": 5.11, "asymmetry": 0.78}}}, "ground_state": {"method": "r²SCAN", "program": "dft", "energy_above_hull_meV_per_atom": 0, "magnetic_order": "none"}, "notes_on_the_results": {"notes": ["At Sr2, a coarser mesh of k-points changes the gradient by 6%.", "At Sr4, a coarser mesh of k-points changes the gradient by 6%.", "At Ag1, Ag2, Ag3, Ag4 and Ag5, a coarser mesh of k-points may change the gradient by up to a quarter, or by 0.04 × 10²¹ V/m² where it is small.", "Where the asymmetry is near 1, Vzz's sign and axis say little."]}, "run_times": {"this_property": ["r²SCAN single point with electric field gradients, 2 runs (40 atoms): 59 s (63 k-points) and 65 s (84 k-points) on 16 vCPUs (AMD EPYC)."]}}